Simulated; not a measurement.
{"formula": "TiTeSe4", "space_group": "Imma", "property": "Seebeck coefficient against doping and temperature", "of": {"carriers": "electrons"}, "method": {"name": "Boltzmann equation at a constant relaxation time, on r²SCAN's bands with spin–orbit coupling and without rVV10", "program": "The DFT code and BoltzTraP2 26.3.1", "known_error": "In our tests on 18 doped crystals with gaps under 1 eV in r²SCAN, it missed 76 measured coefficients by 24 μV/K in the median, and nine in ten by under 100."}, "notes": ["BoltzTraP2 interpolated the bands from 313 k-points that symmetry leaves distinct, and misses further points near the edges by about 3 meV.", "The undoped values hang on the gap, and the coefficient above all on the assumption that electrons and holes have the same relaxation time.", "Each mass is that of one parabolic band with as many electrons and the same conductivity or Seebeck coefficient. Those are of the electrons alone, and count the undoped crystal's own among them.", "While one sign of carrier conducts, the coefficient depends on how the relaxation time changes with energy, and not on its length. The second set of values has scattering in proportion to the density of states, which in doped crystals missed measurements by more, nearly always falling short, and sometimes had the wrong sign.", "Doping only moves the Fermi level in the static crystal's bands, which is crude at 10²¹ per cm³. Phonon drag and polarons are left out, and whether the crystal can be so doped or so heated isn't calculated."], "caution": "Some of these results are doubtful; see the notes after them.", "values": {"net_doping_per_cm3": [1e+18, 1e+19, 1e+20, 1e+21], "seebeck_coefficient_microvolt_per_K": {"300 K": [-332, -336, -171, -71], "600 K": [73, -113, -277, -136], "900 K": [93, 64, -192, -179]}, "seebeck_coefficient_with_scattering_by_density_of_states_microvolt_per_K": {"300 K": [283, -177, -86, 34], "600 K": [130, 168, 25, -18], "900 K": [81, 90, 136, 5]}, "seebeck_coefficient_by_axis_microvolt_per_K": {"a": {"300 K": [-458, -339, -170, -54], "600 K": [-104, -282, -270, -116], "900 K": [-44, -87, -268, -162]}, "b": {"300 K": [-240, -324, -167, -108], "600 K": [121, -45, -297, -172], "900 K": [144, 119, -163, -204]}, "c": {"300 K": [302, -299, -255, -185], "600 K": [215, 195, -320, -229], "900 K": [190, 187, 25, -239]}}, "conductivity_over_relaxation_time_1e18_per_ohm_m_s": {"300 K": [0.07, 0.52, 4.8, 28], "600 K": [0.83, 0.74, 3.1, 21], "900 K": [2.7, 2.5, 2.9, 17]}, "conductivity_over_relaxation_time_by_axis_1e18_per_ohm_m_s": {"a": {"300 K": [0.15, 1.3, 12, 67], "600 K": [0.97, 1.2, 7.4, 47], "900 K": [3.0, 3.0, 5.5, 35]}, "b": {"300 K": [0.029, 0.2, 1.7, 11], "600 K": [0.45, 0.36, 1.2, 9.5], "900 K": [1.6, 1.5, 1.4, 8.1]}, "c": {"300 K": [0.026, 0.039, 0.31, 6.6], "600 K": [1.1, 0.61, 0.62, 6.5], "900 K": [3.4, 3.1, 1.7, 6.3]}}, "undoped_seebeck_coefficient_microvolt_per_K": {"300 K": 142, "600 K": 90, "900 K": 96}, "undoped_seebeck_coefficient_with_scattering_by_density_of_states_microvolt_per_K": {"300 K": 264, "600 K": 125, "900 K": 80}, "undoped_seebeck_coefficient_by_axis_microvolt_per_K": {"a": {"300 K": -102, "600 K": -76, "900 K": -40}, "b": {"300 K": 204, "600 K": 134, "900 K": 146}, "c": {"300 K": 330, "600 K": 213, "900 K": 190}}, "undoped_conductivity_over_relaxation_time_1e18_per_ohm_m_s": {"300 K": 0.067, "600 K": 0.86, "900 K": 2.7}, "undoped_conductivity_over_relaxation_time_by_axis_1e18_per_ohm_m_s": {"a": {"300 K": 0.076, "600 K": 0.97, "900 K": 3.0}, "b": {"300 K": 0.038, "600 K": 0.47, "900 K": 1.6}, "c": {"300 K": 0.086, "600 K": 1.1, "900 K": 3.5}}, "undoped_carriers_of_each_sign_per_cm3": {"300 K": 2.5e+17, "600 K": 5.1e+18, "900 K": 2.6e+19}, "fermi_level_above_the_conduction_band_bottom_eV": {"300 K": [-0.09, -0.03, 0.05, 0.17], "600 K": [-0.17, -0.13, -0.02, 0.12], "900 K": [-0.23, -0.21, -0.12, 0.07]}, "conductivity_mass_in_electron_masses": {"300 K": [0.54, 0.54, 0.59, 1.0], "600 K": [0.87, 0.88, 0.93, 1.3], "900 K": [1.4, 1.4, 1.4, 1.7]}, "seebeck_mass_in_electron_masses": {"300 K": [1.4, 1.4, 1.6, 2.4], "600 K": [2.0, 2.1, 2.1, 2.7], "900 K": [2.5, 2.5, 2.5, 2.7]}, "highest_power_factor_over_relaxation_time_1e10_W_per_m_K2_s": {"300 K": 16, "600 K": 39, "900 K": 53}, "doping_at_that_power_factor_per_cm3": {"300 K": 3e+20, "600 K": 8e+20, "900 K": 1e+21}, "seebeck_coefficient_at_that_power_factor_microvolt_per_K": {"300 K": -120, "600 K": -150, "900 K": -179}, "gap_of_these_bands_eV": 0.16}, "structure": {"cell": {"a": 7.315, "b": 7.739, "c": 10.918}, "sites": [["Ti", "4c", 0.25, 0.25, 0.25], ["Te", "4a", 0, 0, 0], ["Se", "8h", 0, 0.0144, 0.2514], ["Se", "8i", 0.2292, 0.25, 0.4861]], "relaxed_in": "r²SCAN+rVV10", "starting_structure": "a calculated one from the Alexandria database"}, "ground_state": {"method": "r²SCAN+rVV10", "program": "dft", "energy_above_hull_meV_per_atom": 25, "magnetic_order": "none"}, "notes_on_the_results": {"notes": ["The undoped crystal's own electrons and holes change the coefficient by 10 μV/K or more up to 10¹⁸ per cm³ at 300 K, up to 10²⁰ at 600 K and up to 10²⁰ at 900 K, and the second set's often at heavier doping and lower temperature too. Those values, of which some even have their sign reversed, hang on the gap, and on giving electrons and holes the same relaxation time. r²SCAN usually makes a gap too narrow. HSE06 gives these bands a gap of 0.45 eV.", "The bands have a gap of 0.16 eV, against a gap of 0.17 eV without spin–orbit coupling.", "Within 0.3 eV of their bottom, the conduction bands have minima at Γ (one valley), at the zone-boundary point k = (0.5, 0, 0.5) (2 valleys, 0.11 eV higher), at the zone-boundary point k = (0, 0, 1) (one valley, 0.17 eV higher), at a point near k = (0.26, 0.4, 0.17) (4 valleys, 0.19 eV higher) and further off at other points. Here k is in the reciprocal axes of the conventional cell. Valleys with a barrier of under 15 meV between them count as one.", "The values without an axis are for grains of all orientations side by side. It can conduct under 5% as well along c as it does at best, so the coefficient there is of little use, and a few carriers of the other sign can set it.", "The highest power factor is sought among the dopings of 10¹⁷ to 10²¹ per cm³ that give the coefficient the carriers' own sign, and leave the Fermi level within 0.5 eV of the gap. At 900 K it is still rising at one of those limits.", "The remaining notes are on the crystal's structure and ground state.", "In r²SCAN+rVV10, a gap as narrow as this crystal's is often half the real one, or less."]}, "run_times": {"this_property": ["r²SCAN single point, 2 runs (12 atoms): 15 s (45 k-points) and 22 s (5×5×5 k-mesh) on 4 vCPUs (AMD EPYC).", "r²SCAN single point with band energies (12 atoms, 72 k-points, bands at 73 k-points): 12 s on 16 vCPUs (AMD EPYC).", "r²SCAN single point with band energies, 2 runs (12 atoms, 72 k-points): 17 s (bands at 4 k-points) and 19 s (bands at 8 k-points) on 4 vCPUs (AMD EPYC).", "r²SCAN+SOC single point with band energies, 4 runs (12 atoms, 72 k-points): from 30 s (bands at 27 k-points) to 57 s (bands at 154 k-points) on 16 vCPUs, summing to 2.6 min.", "BoltzTraP2, band interpolation and Boltzmann transport (12 atoms, 11 bands, 313 irreducible k-points): 10 s on 4 vCPUs (AMD EPYC).", "BoltzTraP2, band interpolation and search for valleys (12 atoms, 11 bands, 313 irreducible k-points): 8 s on 4 vCPUs (AMD EPYC).", "Together these used 52 vCPU-minutes."]}}